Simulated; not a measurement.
{"formula": "InCl", "space_group": "P2_13", "property": "the band gap in LAK, TASK, mTASK or HLE17, semilocal stand-ins for a hybrid", "method": {"name": "a meta-GGA made for gaps, starting from the crystal as relaxed in r²SCAN+rVV10", "program": "VASP 6.6.1", "settings": {"functional": "mTASK"}, "run_in": "mTASK", "in_general": "Each meta-GGA is self-consistent on the ground state's structure and magnetic order, without spin–orbit coupling. Against measured gaps, our mean signed errors for s–p semiconductors and for insulators over 4.5 eV were: TASK +0.1 and −0.5 eV, mTASK +0.4 and +0.5, LAK −0.2 and −2.4, HLE17 −0.3 and −1.7, and r²SCAN −0.6 and −2.5. All were low for oxides with empty d shells, and TASK averaged −0.7 in oxides and fluorides. VASP gives the levels, and our own scripts find the band edges. Any check in GPAW calls Libxc through a wrapper of our own for LAK and HLE17, and makes some of its PAW files afresh."}, "structure": {"cell": {"a": 12.148}, "sites": [["In", "4a", 0.0337, 0.0337, 0.0337], ["In", "4a", 0.4642, 0.4642, 0.4642], ["In", "12b", 0.0318, 0.7488, 0.7832], ["In", "12b", 0.0287, 0.7517, 0.285], ["Cl", "4a", 0.2068, 0.2068, 0.2068], ["Cl", "4a", 0.8025, 0.8025, 0.8025], ["Cl", "12b", -0.0055, 0.3041, 0.9433], ["Cl", "12b", 0.0156, 0.3054, 0.4393]], "relaxed_in": "r²SCAN+rVV10", "starting_structure": "a measured one from the Crystallography Open Database"}, "values": {"band_gap_in_mTASK_in_eV": 3.04, "excess_of_the_least_direct_gap_over_the_band_gap_in_mTASK_in_eV": 0.02}, "notes_on_the_results": {"notes": ["Band gap in mTASK, by VASP, on the structure that r²SCAN+rVV10 gave: 3.04 eV, indirect, from a point near k = (0.25, 0.25, 0) to a point near k = (0.19, 0.01, 0). At their nearest, the two edges' k-points lie 0.13 Å⁻¹ apart. The least direct gap is 3.05 eV, at a point near k = (0.21, 0, 0.18). Here k is in the reciprocal axes of the conventional cell.", "Band gap in r²SCAN+rVV10 itself, by our DFT code in the ground state: 2.24 eV, indirect, from a point near k = (0.25, 0.19, 0) to a point near k = (0.28, 0, 0.06)."]}, "run_times": {"this_calculation": ["VASP, mTASK ground state and band-edge search (64 atoms, 2×2×2 k-mesh): 8.8 h on 16 vCPUs (AMD EPYC)."]}}